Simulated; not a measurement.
{"formula": "NbAl3", "space_group": "I4/mmm", "property": "Seebeck coefficient against doping and temperature", "of": {"carriers": "holes"}, "method": {"name": "Boltzmann equation at a constant relaxation time, on HSE06's bands with spin–orbit coupling, as our own script fitted them to its levels and r²SCAN's", "program": "The DFT code and BoltzTraP2 26.3.1", "known_error": "In our tests on five undoped semimetals at 300 K, it had the wrong sign in two, and missed the measured coefficients by 8 to 79 μV/K, while it gave another, Fe₂VAl, a false gap of about 1 eV. Our only test on a doped crystal whose bands overlap by over 0.1 eV in r²SCAN was Cu₃SbSe₄, which is really a semiconductor, and there it missed measured coefficients by up to 370 μV/K."}, "notes": ["BoltzTraP2 interpolated the bands from 701 k-points that symmetry leaves distinct, and misses further points near the edges by about 2 meV.", "Each mass is that of one parabolic band with as many holes and the same conductivity or Seebeck coefficient. Those are of the holes alone, and count the undoped crystal's own among them.", "The values without an axis are for grains of all orientations side by side.", "While one sign of carrier conducts, the coefficient depends on how the relaxation time changes with energy, and not on its length. The second set of values has scattering in proportion to the density of states, which in doped crystals missed measurements by more, nearly always falling short, and sometimes had the wrong sign. Among undoped semimetals it had the measured sign in CoSi, NbP, NbAs and TaAs, but on r²SCAN's bands not in Fe₂VAl.", "Doping only moves the Fermi level in the static crystal's bands, which is crude at 10²¹ per cm³. Phonon drag and polarons are left out, and whether the crystal can be so doped or so heated isn't calculated."], "caution": "Some of these results are doubtful; see the notes after them.", "values": {"net_doping_per_cm3": [1e+18, 1e+19, 1e+20, 1e+21], "seebeck_coefficient_microvolt_per_K": {"300 K": [-6, -6, -4, 35], "600 K": [8, 8, 11, 43], "900 K": [15, 16, 20, 51]}, "seebeck_coefficient_with_scattering_by_density_of_states_microvolt_per_K": {"300 K": [-53, -55, -65, -15], "600 K": [-59, -60, -65, -56], "900 K": [-58, -58, -62, -65]}, "seebeck_coefficient_by_axis_microvolt_per_K": {"a": {"300 K": [2, 3, 5, 28], "600 K": [20, 20, 22, 41], "900 K": [31, 31, 34, 55]}, "c": {"300 K": [-23, -23, -22, 51], "600 K": [-14, -14, -9, 47], "900 K": [-9, -9, -4, 44]}}, "conductivity_over_relaxation_time_1e18_per_ohm_m_s": {"300 K": [51, 51, 50, 60], "600 K": [54, 54, 54, 64], "900 K": [57, 57, 57, 68]}, "conductivity_over_relaxation_time_by_axis_1e18_per_ohm_m_s": {"a": {"300 K": [51, 51, 51, 63], "600 K": [52, 52, 53, 65], "900 K": [52, 52, 54, 67]}, "c": {"300 K": [52, 52, 49, 54], "600 K": [58, 58, 57, 63], "900 K": [65, 65, 64, 70]}}, "undoped_seebeck_coefficient_microvolt_per_K": {"300 K": -6, "600 K": 8, "900 K": 15}, "undoped_seebeck_coefficient_with_scattering_by_density_of_states_microvolt_per_K": {"300 K": -53, "600 K": -59, "900 K": -58}, "undoped_seebeck_coefficient_by_axis_microvolt_per_K": {"a": {"300 K": 2, "600 K": 20, "900 K": 31}, "c": {"300 K": -23, "600 K": -14, "900 K": -9}}, "undoped_conductivity_over_relaxation_time_1e18_per_ohm_m_s": {"300 K": 51, "600 K": 54, "900 K": 57}, "undoped_conductivity_over_relaxation_time_by_axis_1e18_per_ohm_m_s": {"a": {"300 K": 51, "600 K": 52, "900 K": 52}, "c": {"300 K": 52, "600 K": 58, "900 K": 65}}, "undoped_carriers_of_each_sign_per_cm3": {"300 K": 2.9e+20, "600 K": 3.3e+20, "900 K": 3.9e+20}, "fermi_level_below_the_valence_band_top_eV": {"300 K": [0.27, 0.27, 0.28, 0.37], "600 K": [0.24, 0.24, 0.26, 0.36], "900 K": [0.21, 0.21, 0.23, 0.34]}, "conductivity_mass_in_electron_masses": {"300 K": [0.36, 0.36, 0.38, 0.54], "600 K": [0.42, 0.42, 0.44, 0.59], "900 K": [0.49, 0.49, 0.51, 0.63]}, "seebeck_mass_in_electron_masses": {"300 K": [0.82, 0.83, 0.97, 2.0], "600 K": [1.1, 1.1, 1.1, 1.6], "900 K": [1.2, 1.2, 1.3, 1.6]}, "highest_power_factor_over_relaxation_time_1e10_W_per_m_K2_s": {"300 K": 7.3, "600 K": 12, "900 K": 18}, "doping_at_that_power_factor_per_cm3": {"300 K": 1e+21, "600 K": 1e+21, "900 K": 1e+21}, "seebeck_coefficient_at_that_power_factor_microvolt_per_K": {"300 K": 35, "600 K": 43, "900 K": 51}, "overlap_of_these_bands_eV": 0.38}, "structure": {"cell": {"a": 3.834, "c": 8.577}, "sites": [["Nb", "2a", 0, 0, 0], ["Al", "2b", 0, 0, 0.5], ["Al", "4d", 0, 0.5, 0.25]], "relaxed_in": "r²SCAN", "starting_structure": "a calculated one from the Materials Project"}, "ground_state": {"method": "r²SCAN", "program": "dft", "energy_above_hull_meV_per_atom": 0, "magnetic_order": "none"}, "notes_on_the_results": {"notes": ["The bands are r²SCAN's, corrected by a fit to HSE06's own levels at 88 k-points. Near the edges the fit misses a point that is left out of it by about 9 meV, on average.", "The bands have an overlap of 0.38 eV, against an overlap of 0.30 eV in r²SCAN with spin–orbit coupling. A narrow gap or an overlap can change much with the method, and these results with it.", "Within 0.3 eV of their top, the valence bands have maxima at a point near k = (0, 0, 0.74) (2 valleys). Here k is in the reciprocal axes of the conventional cell. Valleys with a barrier of under 15 meV between them count as one.", "If the real crystal has a gap, even HSE06 may leave it too narrow or closed, since the structure was relaxed without one, which can move the bonds that set it.", "The undoped crystal's own electrons and holes change the coefficient by 10 μV/K or more up to 10²¹ per cm³ at 300 K, up to 10²¹ at 600 K and up to 10²¹ at 900 K, and the second set's often at heavier doping and lower temperature too. Those values, of which some even have their sign reversed, hang on the overlap, and on giving electrons and holes the same relaxation time.", "The undoped values hang on the overlap, and the coefficient above all on the assumption that electrons and holes have the same relaxation time. At 600 and 900 K the two sets disagree even in its sign, so the bands alone don't settle it.", "The highest power factor is sought among the dopings of 10¹⁷ to 10²¹ per cm³ that give the coefficient the carriers' own sign, and leave the Fermi level within 0.5 eV of the overlap. At 300, 600 and 900 K it is still rising at one of those limits. At 300, 600 and 900 K its coefficient is under 100 μV/K in size, so the carriers' own conduction of heat would leave a poor thermoelectric."]}, "run_times": {"this_property": ["r²SCAN+SOC single point with band energies, 4 runs (4 atoms, 864 k-points): from 8 s (bands at 66 k-points) to 14 s (bands at 169 k-points) on 16 vCPUs (AMD EPYC), summing to 43 s.", "r²SCAN+SOC single point with band energies, 3 runs (4 atoms, 864 k-points): from 10 s (bands at 20 k-points) to 15 s (bands at 39 k-points) on 4 vCPUs, summing to 36 s.", "Gaussian-process model of a hybrid's correction to the bands, 4 runs: 2 s each on 4 vCPUs (AMD EPYC), summing to 8 s.", "HSE06+SOC single point with band energies, 3 runs (4 atoms, 147 k-points, light settings): from 2.0 min (bands at 20 k-points) to 2.6 min (bands at 28 k-points) on 16 vCPUs, summing to 6.7 min.", "BoltzTraP2, band interpolation and Boltzmann transport (4 atoms, 6 bands, 701 irreducible k-points): 43 s on 4 vCPUs (AMD EPYC).", "BoltzTraP2, band interpolation and search for valleys (4 atoms, 6 bands, 701 irreducible k-points): 35 s on 4 vCPUs (AMD EPYC).", "Together these used 2.1 vCPU-hours."]}}